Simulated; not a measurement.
{"formula": "La2AuGa", "space_group": "Amm2", "property": "plasma frequency and Fermi velocity", "method": {"name": "r²SCAN", "program": "The DFT code and BoltzTraP2 26.3.1", "known_error": "In our tests on 28 metals, its plasma frequencies missed the measured ones by 13% in the median and were mostly too high, most of all in the magnets Fe and FeSn, at 1.7 and 2.6 times the measured."}, "notes": ["BoltzTraP2 interpolated the bands from 318 irreducible k-points. The sums over the Fermi surface are at 300 K, without spin–orbit coupling. The plasma frequency is Drude's, unscreened. All electrons are taken to have one mean free path λ, which isn't calculated. Correlations that make electrons heavier are left out.", "These are the figures of the magnetic order that is given, and can change much with that order."], "caution": "The crystal's structure or ground state is in some doubt; see the notes after the results.", "structure": {"cell": {"a": 4.606, "b": 4.205, "c": 11.553}, "sites": [["La", "2a", 0, 0, 0], ["La", "2b", 0.5, 0, 0.2765], ["Au", "2a", 0, 0, 0.7164], ["Ga", "2b", 0.5, 0, 0.5619]], "relaxed_in": "r²SCAN", "starting_structure": "a calculated one from the Open Quantum Materials Database"}, "values": {"plasma_frequency_eV": 2.9, "rms_fermi_velocity_1e5_m_per_s": 3.39, "resistivity_times_mean_free_path_1e-16_ohm_m2": 21.7, "lowest_plasma_frequency_eV": 2.24, "highest_plasma_frequency_eV": 3.7, "resistivity_times_mean_free_path_along_best_axis_1e-16_ohm_m2": 14.2, "resistivity_times_mean_free_path_along_worst_axis_1e-16_ohm_m2": 34.4, "spin_polarisation_of_current_percent": 3}, "ground_state": {"method": "r²SCAN", "program": "dft", "energy_above_hull_meV_per_atom": 52, "magnetic_order": "ferromagnetic", "kind_of_order_is_decided_in_this_method": false}, "notes_on_the_results": {"notes": ["The plasma frequency is 3.70 eV along b, 2.54 along a and 2.24 along c, with a root mean square of 2.90.", "The resistivity times λ is 14.2 × 10⁻¹⁶ Ω m² along b, 25.8 along a and 34.4 along c, with a harmonic mean of 21.7.", "The mean plasma frequency is 2.07 eV for the majority spin and 2.02 eV for the minority spin, which add in squares. In these sums the two spins have 0.43 and 0.35 states per eV and atom, with root-mean-square velocities of 3.26 and 3.54 × 10⁵ m/s. With one relaxation time, the current's spin polarisation is 3%, in favour of the majority spin.", "The remaining notes are on the crystal's structure and ground state.", "The magnetic order is undecided, since a rougher run with opposed spins, which are slight within the atomic spheres, ended near or below parallel spins and wasn't followed up. DFT often gives a metal weak moments that the real one lacks, so this one's may not be real."]}, "run_times": {"this_property": ["r²SCAN single point with band energies, 3 runs (4 atoms, 1,920 k-points, spin-polarised): from 46 s (bands at 132 k-points) to 51 s (bands at 320 k-points) on 16 vCPUs (AMD EPYC), summing to 2.5 min.", "BoltzTraP2, band interpolation and Boltzmann transport, 2 runs (4 atoms, 11 bands): 7 s (132 irreducible k-points) and 7 s (318 irreducible k-points) on 4 vCPUs (AMD EPYC).", "Together these used 40 vCPU-minutes."]}}